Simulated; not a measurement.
{"formula": "LaAgW2O8", "space_group": "C2/m", "property": "surface energy and band edges", "of": {"face": "(1 1 -1)", "termination": "2 O, with WO at 0.49 Å beneath it as cut"}, "method": {"name": "r²SCAN on a slab, with HSE06 for the band edges that are marked so", "program": "dft", "known_error": "In our tests on ten faces, ionisation energies were on average 0.4 eV off in HSE06 and 0.8 in r²SCAN, and up to 1.1 and 1.7 too low (MgO), and seven faces' affinities 0.3 and 0.4 eV off on average, and up to 0.9 and 1.2; the surface energy is untested."}, "notes": ["The band edges are the crystal's own, and leave out the face's states in the gap.", "The slab is bare and stoichiometric. A learned potential (PET-OMat) chose its cut and starting positions, from which r²SCAN relaxed it, with its middle held. A reconstruction may have been missed.", "The values leave out spin–orbit coupling.", "The remaining notes are on the crystal's structure and ground state.", "r²SCAN puts Cu's and Ag's filled d levels too high, so such a compound's gap is typically 0.8 to 1.5 eV too narrow, and can close."], "caution": "Some of these results are doubtful; see the notes after them.", "values": {"surface_energy_J_per_m2": 0.64, "ionisation_energy_eV": 6.41, "electron_affinity_eV": 3.16, "ionisation_energy_hse06_eV": 7.23, "electron_affinity_hse06_eV": 2.76, "gap_at_face_eV": 2.97, "filled_surface_states_above_valence_top_eV": 0.28, "tensile_surface_stress_averaged_over_directions_N_per_m": 1.8, "outer_atoms_move_out_from_slab_middle_A": {"O": {"least": -0.17, "greatest": 0.1}}}, "structure": {"cell": {"a": 10.297, "b": 11.145, "c": 7.402, "beta": 128.67}, "sites": [["Ag", "4i", 0.197, 0, 0.5143], ["La", "4g", 0, 0.1983, 0], ["W", "4h", 0, 0.3389, 0.5], ["W", "4i", 0.2892, 0, 0.0262], ["O", "4i", 0.0609, 0, 0.8595], ["O", "4i", 0.4817, 0, 0.6635], ["O", "8j", 0.0516, 0.2416, 0.3652], ["O", "8j", 0.1799, 0.3765, 0.095], ["O", "8j", 0.2204, 0.3799, 0.756]], "relaxed_in": "r²SCAN", "starting_structure": "a guess, made by putting other elements into another crystal's structure, and relaxing or resizing it with learned potentials", "slab": {"atoms": 72, "thickness_A": 18.4, "surface_cell": {"a": 7.59, "b": 8.05, "gamma": 117.7}}}, "ground_state": {"method": "r²SCAN", "program": "dft", "energy_above_hull_meV_per_atom": 0, "magnetic_order": "none"}, "notes_on_the_results": {"notes": ["Relaxing moves Ag atoms by up to 1.0 Å, so the values are of a face that has rearranged, and may no longer end as it was cut.", "The cut breaks 7.4 La–O (2.46 to 2.68 Å) and 7.4 W–O (2.15 to 2.24 Å) bonds per nm², besides 3.7 Ag–O (2.94 Å) contacts, for the two new faces together.", "Another cut of this face gives 0.64 J/m²."]}, "run_times": {"this_property": ["The learned potential PET-OMat, first guess at the structure, which DFT may not use (24 atoms): 11 s on 4 vCPUs (AMD EPYC).", "The learned potential PET-OMat, screening and relaxations of candidate slabs, 4 runs: from 2.5 min (at most 128 atoms, 1 face) to 18 min (at most 128 atoms, 14 faces) on 16 vCPUs, summing to 30 min.", "r²SCAN relaxation in a fixed cell, 8 runs (cell with vacuum): from 17 s (48 atoms, 6 k-points, 7 steps) to 87 s (72 atoms, 9 k-points, 8 steps) on 16 vCPUs, summing to 6.6 min.", "r²SCAN single point, 11 runs (cell with vacuum): from 5 s (48 atoms, 4 k-points) to 49 s (72 atoms, 9 k-points) on 16 vCPUs, summing to 3.0 min.", "r²SCAN single point, 4 runs: from 16 s (24 atoms, 36 k-points) to 31 s (48 atoms, 4 k-points, cell with vacuum) on 4 vCPUs (Intel Xeon), summing to 1.7 min.", "r²SCAN single point with band energies, 4 runs (72 atoms, 9 k-points, bands at 20 k-points, cell with vacuum): 36 to 96 s each on 16 vCPUs, summing to 4.0 min.", "r²SCAN single point with band energies, 2 runs (24 atoms, bands at 1 k-point): 11 s (16 k-points) and 12 s (3×3×3 k-mesh) on 4 vCPUs (Intel Xeon).", "HSE06 single point with band energies (24 atoms, 16 k-points, bands at 1 k-point): 11 s on 16 vCPUs (AMD EPYC).", "HSE06 single point, 4 runs (48 atoms, 4 k-points, cell with vacuum): 29 s to 2.0 min each on 16 vCPUs, summing to 3.7 min.", "Together these used 13 vCPU-hours.", "These runs were for 4 cuts of its faces together."]}}